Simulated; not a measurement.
{"formula": "GdSi", "space_group": "Pnma", "property": "relaxed structure and ground state", "method": {"name": "vdW-DF2", "program": "VASP 6.6.1", "in_general": "The crystal is relaxed with density functional theory in VASP, a plane-wave PAW code, using vdW-DF2, a nonlocal van der Waals functional, with spin. DFT starts from a learned potential's guess (PET-MAD or PET-OMat) where that lies near the starting structure, and from the starting structure too where the guess goes far. A few collinear magnetic orders are tried wherever a moment survives, and the relaxation keeps the starting symmetry unless such an order lowers it. All this is at 0 K, for perfectly ordered crystals, without zero-point energy, spin–orbit coupling or a Hubbard U. VASP gives the energies, forces and stresses, and our own optimiser moves the atoms and the cell, with the stress corrected for the finite cutoff."}, "values": {"volume_Å3_per_atom": 23.88, "density_g_per_cm3": 6.44, "formation_energy_eV_per_atom": -0.591, "band_gap_eV": 0.0, "magnetic_order": "antiferromagnetic", "net_spin_moment_μB_per_formula_unit": 0.0, "largest_atomic_spin_moment_μB": 7.02}, "structure": {"cell": {"a": 8.23, "b": 3.944, "c": 5.885}, "sites": [["Gd", "4c", 0.1786, 0.25, 0.1133], ["Si", "4c", 0.0387, 0.25, 0.6277]], "relaxed_in": "vdW-DF2", "starting_structure": "a measured one from the Crystallography Open Database", "before_relaxation": {"space_group": "Pnma", "cell": {"a": 7.973, "b": 3.858, "c": 5.753}, "sites": [["Gd", "4c", 0.1791, 0.25, 0.1143], ["Si", "4c", 0.0371, 0.25, 0.6269]]}}, "measured": ["Measured at an unlisted temperature: a = 7.973 Å, b = 3.858 Å and c = 5.753 Å (Nagaki and Simon, Acta Crystallographica C, 1990; COD 9007791). The relaxed volume is 8.0% larger. In the measured cell, the relaxed fractional coordinates put every atom within 0.02 Å of its measured place."], "notes_on_the_results": {"notes": ["Relaxed GdSi: space group Pnma, 8 atoms in the primitive cell, 23.88 Å³ per atom, 6.44 g/cm³", "Neighbours: Gd has 7 Si at 3.05 to 3.29 Å and 6 Gd (4 at 3.73 and 2 at 3.78 Å). Si has 2 Si at 2.56 Å (101° apart) and 7 Gd at 3.05 to 3.29 Å.", "Formation energy: −0.591 eV per atom, from hcp Gd (space group P6_3/mmc, antiferromagnetic in vdW-DF2, unlike the real metal) and Si (space group Fd-3m).", "Magnetism: antiferromagnetic, with no net moment. Spins are opposed in half of the Gd–Gd pairs at 3.73 Å and in half at 3.78 Å. The moments within atomic spheres, whose radii are about 0.4 of each atom's shortest bond and so grow with it, are Gd ±7.02 μB.", "This is the lowest state found from 13 collinear starts. On the structure relaxed from parallel spins, rougher runs with fewer k-points give the states these energies in meV per Gd, by the share of Gd–Gd pairs that are opposed: this order (half at 3.73 Å, half at 3.79 Å and all at 4.41 Å), −5.7; half at 3.73 Å, half at 3.79 Å and none at 4.41 Å, −3.6; none at 3.73 Å, all at 3.79 Å and all at 4.41 Å, −2.6; half at 3.73 Å, none at 3.79 Å and half at 4.41 Å, −1.7; parallel, 0; all at 3.73 Å, none at 3.79 Å and all at 4.41 Å, +10.0. With each relaxed and with the full k-points, this state lies 6.7 meV per Gd below parallel spins. The list leaves out further states, from −1.5 up.", "Band gap (vdW-DF2): none, so it is a metal. The density of states at the Fermi level, averaged over about 0.1 eV, is 0.53 per eV per atom."]}, "run_times": {"this_calculation": ["VASP, vdW-DF2 single point, 12 runs (8 atoms, spin-polarised): from 70 s to 25 min (both of those: 120 k-points, light settings) on 16 vCPUs (AMD EPYC), summing to 51 min.", "VASP, vdW-DF2 single point, 11 runs (16 atoms, spin-polarised): from 5.6 min (60 k-points, light settings) to 17 min (128 k-points) on 32 vCPUs, summing to 1.7 h.", "The learned potential PET-OMat, finite-difference Hessian to precondition DFT's relaxation, 3 runs: from 8 s (16 atoms) to 9 s (8 atoms) on 4 vCPUs (Intel Xeon), summing to 25 s.", "VASP, vdW-DF2 relaxation (8 atoms, 108 k-points, spin-polarised, 4 steps): 6.7 min on 16 vCPUs (AMD EPYC).", "VASP, vdW-DF2 relaxation, 2 runs (16 atoms, 54 k-points, spin-polarised): 17 min (4 steps) and 22 min (5 steps) on 32 vCPUs (AMD EPYC).", "VASP, vdW-DF2 single point with band energies (16 atoms, 128 k-points, bands at 117 k-points, spin-polarised): 32 min on 32 vCPUs (AMD EPYC).", "Together these used 108 vCPU-hours."]}}